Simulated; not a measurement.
{"material": "amorphous Si₆₉Ba₃₁ oxynitride with 50% N", "nominal_atomic_percent": {"Ba": 13.18, "N": 28.74, "O": 28.74, "Si": 29.34}, "how_its_cells_were_made": "The learned potential PET-MAD-S 1.6 cooled 6 melts of about 100 atoms (starting temperature 3800 to 4200 K) at 84 to 93 K/ps, with its pressure corrected to DFT's, to 45% of their starting temperature, and then to 300 K in a few ps. VASP, in r²SCAN+rVV10 without spin, then relaxed each glass's atoms and volume at 0 K. Springs kept the hot anions from pairing. So fast a quench leaves more disorder than a real glass has, and the composition may really crystallise or unmix.", "cell": "Number 1 of 6. One cell's values scatter about the glass's.", "atoms_in_the_cell": {"Ba": 13, "N": 28, "O": 29, "Si": 29}, "structure": {"method": "A learned potential's quench, last relaxed in r²SCAN+rVV10 by our DFT code.", "cubic_cell_side_angstrom": 11.398, "positions_angstrom": {"Ba": [[7.76, 4.91, 0.18], [1.72, 7.39, 2.29], [5.93, 10.3, 8.78], [11.11, 9.04, 4.96], [2.92, 2.47, 10.79], [9.38, 3.99, 8.54], [2.16, 9.28, 9.02], [11.3, 10.72, 0.57], [9.4, 4.78, 3.45], [6.68, 0.81, 0.67], [4.91, 5.2, 2.38], [5.37, 5.89, 8.63], [2.08, 2.19, 3.02]], "N": [[5.03, 1.53, 8.91], [6.79, 10.65, 2.72], [6.0, 3.8, 4.51], [11.14, 1.99, 7.14], [1.49, 5.23, 0.28], [2.74, 5.49, 6.48], [2.06, 0.34, 4.78], [4.42, 10.34, 4.06], [9.31, 0.13, 5.97], [3.91, 11.26, 6.74], [4.06, 2.82, 6.59], [8.28, 9.28, 7.44], [8.46, 8.44, 2.35], [10.19, 4.36, 6.06], [8.17, 10.51, 10.12], [4.54, 9.58, 1.22], [9.95, 8.29, 8.89], [0.31, 2.48, 9.87], [6.2, 7.31, 0.6], [1.84, 3.8, 8.12], [10.06, 11.28, 8.68], [9.41, 1.53, 11.1], [6.83, 3.11, 1.86], [0.42, 6.31, 4.88], [0.65, 10.65, 6.9], [1.41, 3.57, 5.34], [2.22, 1.24, 7.89], [10.52, 6.3, 1.64]], "O": [[2.49, 6.32, 9.22], [5.47, 1.31, 4.98], [9.4, 11.19, 3.27], [4.03, 0.95, 1.2], [0.68, 8.27, 10.66], [7.88, 6.5, 8.24], [2.51, 10.79, 11.05], [6.64, 2.78, 7.0], [6.47, 10.67, 6.09], [7.8, 1.5, 8.88], [6.71, 3.79, 9.42], [8.28, 9.39, 4.74], [8.09, 1.98, 4.13], [4.71, 8.49, 9.94], [9.66, 8.28, 0.08], [4.06, 4.85, 10.73], [10.62, 2.06, 4.48], [2.31, 10.71, 2.3], [11.04, 8.89, 2.32], [10.4, 3.93, 0.44], [9.68, 7.07, 6.38], [10.54, 6.02, 10.34], [5.84, 8.13, 3.12], [2.69, 5.26, 3.63], [0.48, 1.83, 1.07], [2.1, 8.96, 4.29], [0.29, 6.09, 7.67], [7.4, 6.02, 2.55], [3.42, 7.18, 0.29]], "Si": [[8.07, 10.27, 6.07], [8.87, 7.63, 7.71], [2.64, 3.72, 6.58], [10.86, 5.91, 6.2], [3.37, 10.87, 1.01], [5.56, 2.78, 5.75], [6.84, 2.81, 3.45], [8.91, 0.63, 9.79], [10.71, 0.28, 7.15], [10.64, 7.68, 10.31], [2.8, 5.85, 10.87], [11.22, 5.38, 0.37], [10.86, 2.39, 11.31], [8.21, 9.94, 3.17], [7.01, 7.51, 2.08], [11.19, 3.02, 5.76], [9.15, 9.82, 8.91], [0.94, 2.34, 8.38], [5.04, 11.19, 5.39], [1.8, 5.34, 4.95], [5.41, 9.7, 2.79], [6.46, 2.41, 8.61], [9.95, 7.9, 1.65], [4.82, 8.17, 0.14], [2.06, 0.11, 6.45], [9.35, 0.98, 4.44], [1.78, 5.51, 7.97], [2.67, 10.4, 3.93], [3.91, 1.39, 7.65]]}}, "density": {"method": "The volume that VASP's r²SCAN+rVV10 gave after the learned potential's quench.", "known_error": "It was 4% from the measured density (root mean square) in 45 oxide glasses and dense films.", "g_per_cm3": 3.88}, "thermal_conductivity": {"method": "Calculated by the harmonic theory of Allen and Feldman, in r²SCAN+rVV10 without spin, by our plane-wave PAW DFT code. That relaxed the cell's atoms again at its volume, to 0.003 eV/Å, and found its force constants by perturbation theory, at 500 eV and Γ. They were interpolated to 4×4×4 wavevectors, with the long-ranged forces of the Born charges. A mode's diffusivity sums its couplings to the others by the heat flux, and we gave that sum's delta function a Gaussian's standard deviation of 1.4 meV, which is four spacings of the lower half of the modes. The modes have Bose–Einstein statistics, and the structure is frozen at every temperature. Anharmonicity, the long free paths of sound waves, any electrons' heat and a film's interfaces are left out.", "known_error": "It usually reads low, and it failed its check on films. For about 55 bulk oxide glasses at room temperature, it gave a median 0.8 of the measured value, and 0.65 to 1.1 for eight in ten. About a quarter of those were measured as diffusivities, which we multiplied by our own heat capacities. For 19 oxide and nitride films the median was 0.8 too, but that range was 0.5 to 1.6, and it predicted the changes between one laboratory's films no better than assuming none. In–Zn and In–Ga–Zn oxides read 0.45 to 0.75, and no oxide of Hf or Zr could be checked. Other temperatures are nearly unchecked, and the cold values can be much lower still, as Si₃N₄'s was at 100 K.", "at_300_k_w_per_m_k": 0.591, "along_x_y_and_z_at_300_k_w_per_m_k": [0.664, 0.604, 0.507], "by_temperature_w_per_m_k": {"100 K": 0.286, "150 K": 0.395, "200 K": 0.479, "250 K": 0.542, "300 K": 0.591, "400 K": 0.659, "500 K": 0.701, "600 K": 0.727}}, "dielectric_response": {"method": "Perturbation theory in r²SCAN+rVV10 by our DFT code, on a shifted 2×2×2 mesh, with the ions' part from the harmonic modes at Γ. One soft mode can dominate that part in a cell.", "known_error": "These weren't themselves checked against measurements. In 356 oxide cells both constants were a median 2% above those of a method in VASP, whose static constant erred by about 25% against measured oxides. That one was 1.6 to 1.8 times too high for five of nine films with much La or Zr, and only 0.4 to 0.6 of the four highest measured constants, those of Nb₂O₅, SrTa₂O₆, LaLuO₃ and a bismuth borate.", "electronic_dielectric_constant": 3.32, "static_dielectric_constant": 9.32, "mean_born_charges_e": {"Ba": 2.68, "N": -2.28, "O": -2.02, "Si": 3.02}}, "run_times": ["r²SCAN+rVV10 relaxation, perturbation theory with a field and Allen–Feldman sums in our DFT code (99 atoms): 438 s on 16 vCPUs (AMD EPYC)."]}